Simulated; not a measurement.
{"formula": "MoSBr", "space_group": "F-43m", "property": "spin–orbit splittings at the band edges", "method": {"name": "r²SCAN with spin–orbit coupling", "program": "dft", "known_error": "In our tests on 11 semiconductors with no atom heavier than tellurium, r²SCAN's split-off energies were typically 5% under the measured ones (in Carrier and Wei, arXiv:cond-mat/0403409), while its gaps are usually too narrow, and its spin splittings have had only one test against measurement (Sakano et al., arXiv:1205.3005)."}, "notes": ["The bands, and so the gap, were made self-consistent with spin–orbit coupling, with no atom moved.", "Coordinates of k are in the reciprocal axes of the conventional cell."], "values": {"r²SCAN_gap_without_the_coupling_eV": 1.08, "r²SCAN_gap_with_the_coupling_eV": 1.03, "valence_top_at": "near k = (0.63, 0.63, 0)", "conduction_bottom_at": "X", "valence_spin_splitting_meV": 110, "conduction_spin_splitting_meV": 0, "conduction_spin_splitting_coefficient_α_eV_Å": "under 0.05"}, "structure": {"cell": {"a": 10.027}, "sites": [["Mo", "16e", 0.0976, 0.0976, 0.0976], ["S", "16e", 0.8689, 0.8689, 0.8689], ["Br", "16e", 0.3718, 0.3718, 0.3718]], "relaxed_in": "r²SCAN", "starting_structure": "a calculated one from the Materials Project"}, "ground_state": {"method": "r²SCAN", "program": "dft", "energy_above_hull_meV_per_atom": 0, "magnetic_order": "none"}, "notes_on_the_results": {"notes": ["Without the coupling, neither edge is a threefold level that lies clear of the other bands, so no split-off energy is given.", "Spins at the valence edge: the band's two branches lie 107 meV apart. The edge is a valley away from the k-points at which time reversal makes them meet, so it has no linear coefficient. Of such points the band comes nearest to the edge at X, 26 meV lower, near which its branches part by 2αk, with α of 0.15 eV Å across [1 0 0] and next to nothing along it.", "Spins at the conduction edge: the band's two branches lie within 1 meV of each other. Near X they have no splitting that is linear in k, or one with a coefficient under 0.05 eV Å.", "The remaining notes are on the crystal's structure and ground state.", "At its size, the gap in r²SCAN is typically 20 to 40% too narrow, by our tests, and can be under half the real one."]}, "run_times": {"this_property": ["r²SCAN+SOC single point with band energies (12 atoms, 4×4×4 k-mesh, with a search for the band edges over many further k-points): 18 s on 16 vCPUs (AMD EPYC)."]}}